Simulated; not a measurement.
{"formula": "Tl5GaS4", "space_group": "Pmmn", "property": "electric field gradients and quadrupole couplings", "method": {"name": "r²SCAN+rVV10", "program": "dft", "known_error": "In our tests on 74 crystals, 83 quadrupole couplings of various elements lay typically 10% from the measured ones, and within 25% four times in five, though small ones can be far off."}, "notes": ["The gradients are for atoms at rest. Vzz is the tensor's principal value of largest size. A coupling is the size of eQVzz/h, for the isotope's tabulated quadrupole moment Q (Stone, IAEA, INDC(NDS)-0833, 2021). A site's number counts its element's sites in the structure's order.", "Spin–orbit coupling is left out, which can move the gradients at and beside Tl. In our tests it moved some heavy elements' by next to nothing, and Bi's in Bi₂Se₃ by over half.", "We haven't compared a gradient at Tl1 and Tl2 with measurement, so the known error doesn't cover it.", "The remaining notes are on the crystal's structure and ground state.", "Without spin–orbit coupling, a narrow gap in r²SCAN+rVV10 of a compound of Sb, Te, Hg or Tl can be too wide as well as too narrow."], "caution": "Some of these results are doubtful; see the notes after them.", "values": {"sites": {"Tl1": {"Vzz_1e21_V_per_m2": 22.1, "asymmetry": 0.56}, "Tl2": {"Vzz_1e21_V_per_m2": -13.8, "asymmetry": 0.89}, "Ga": {"Vzz_1e21_V_per_m2": -2.63, "asymmetry": 0.4, "Vzz_axis": "along a", "isotope": "69Ga", "quadrupole_coupling_size_MHz": 10.9, "highest_NQR_line_MHz": 5.57}, "S1": {"Vzz_1e21_V_per_m2": 5.51, "asymmetry": 0.03, "isotope": "33S", "quadrupole_coupling_size_MHz": 9.24, "highest_NQR_line_MHz": 4.62}, "S2": {"Vzz_1e21_V_per_m2": 5.33, "asymmetry": 0.11, "isotope": "33S", "quadrupole_coupling_size_MHz": 8.95, "highest_NQR_line_MHz": 4.48}}}, "structure": {"origin_choice": 2, "cell": {"a": 7.824, "b": 9.996, "c": 7.402}, "sites": [["Tl", "2a", 0.25, 0.25, 0.0496], ["Tl", "8g", 0.0302, 0.056, 0.7195], ["Ga", "2b", 0.25, 0.75, 0.8563], ["S", "4e", 0.25, 0.5605, 0.0308], ["S", "4f", 0.5094, 0.25, 0.3158]], "relaxed_in": "r²SCAN+rVV10", "starting_structure": "a calculated one from the Alexandria database"}, "ground_state": {"method": "r²SCAN+rVV10", "program": "dft", "energy_above_hull_meV_per_atom": 51, "magnetic_order": "none"}, "notes_on_the_results": {"notes": ["By Löwdin's projections, Ga's p orbital along the axis of Vzz holds 0.59 electrons, and the two across it 0.57 each on average. These counts move charge from anions to cations, so they compare only between sites with like neighbours, and to about 0.03 electron. In our tests an imbalance of under 0.2 electron followed the gradient poorly.", "Where the asymmetry is near 1, Vzz's sign and axis say little."]}, "run_times": {"this_property": ["r²SCAN+rVV10 single point with electric field gradients (20 atoms, 72 k-points): 26 s on 16 vCPUs (Intel Xeon).", "r²SCAN+rVV10 single point (20 atoms, 72 k-points): 21 s on 16 vCPUs (Intel Xeon).", "Together these used 13 vCPU-minutes."]}}